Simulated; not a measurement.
{"formula": "IrCuGaAl", "space_group": "Cmme", "property": "plasma frequency and Fermi velocity", "method": {"name": "r²SCAN", "program": "The DFT code and BoltzTraP2 26.3.1", "known_error": "In our tests on 28 metals, its plasma frequencies missed the measured ones by 13% in the median and were mostly too high, most of all in the magnets Fe and FeSn, at 1.7 and 2.6 times the measured."}, "notes": ["BoltzTraP2 interpolated the bands from 310 irreducible k-points. The sums over the Fermi surface are at 300 K, without spin–orbit coupling. The plasma frequency is Drude's, unscreened. All electrons are taken to have one mean free path λ, which isn't calculated. Correlations that make electrons heavier are left out."], "structure": {"cell": {"a": 5.038, "b": 8.126, "c": 5.234}, "sites": [["Ir", "4g", 0, 0.25, 0.3148], ["Cu", "4a", 0.25, 0, 0], ["Ga", "4b", 0.25, 0, 0.5], ["Al", "4g", 0, 0.25, 0.8307]], "relaxed_in": "r²SCAN", "starting_structure": "a calculated one, made by putting other elements into a structure from the Materials Project or the Crystallography Open Database and relaxing it with the learned potential PET-OMat"}, "values": {"plasma_frequency_eV": 2.29, "rms_fermi_velocity_1e5_m_per_s": 5.51, "resistivity_times_mean_free_path_1e-16_ohm_m2": 58.4, "lowest_plasma_frequency_eV": 2.12, "highest_plasma_frequency_eV": 2.4, "resistivity_times_mean_free_path_along_best_axis_1e-16_ohm_m2": 47.0, "resistivity_times_mean_free_path_along_worst_axis_1e-16_ohm_m2": 105}, "ground_state": {"method": "r²SCAN", "program": "dft", "energy_above_hull_meV_per_atom": 17, "magnetic_order": "none"}, "notes_on_the_results": {"notes": ["The plasma frequency is 2.40 eV along a, 2.33 along b and 2.12 along c, with a root mean square of 2.29. On their own k-mesh, these sums have 0.088 states per eV and atom at the Fermi level.", "The resistivity times λ is 47.0 × 10⁻¹⁶ Ω m² along b, 48.6 along a and 105 along c, with a harmonic mean of 58.4."]}, "run_times": {"this_property": ["r²SCAN single point with band energies (8 atoms, 448 k-points, bands at 138 k-points): 20 s on 4 vCPUs (AMD EPYC).", "r²SCAN single point with band energies, 2 runs (8 atoms, 448 k-points): 7 s (bands at 310 k-points) and 11 s (bands at 320 k-points) on 16 vCPUs (AMD EPYC).", "BoltzTraP2, band interpolation and Boltzmann transport, 2 runs (8 atoms, 3 bands): 9 s (138 irreducible k-points) and 10 s (310 irreducible k-points) on 4 vCPUs (AMD EPYC).", "Together these used 7.4 vCPU-minutes."]}}